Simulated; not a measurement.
{"formula": "Ag3Al", "space_group": "R3", "property": "orbital make-up of the electronic states", "method": {"name": "r²SCAN, with Löwdin's projections of the states", "program": "our DFT code", "known_error": "In our tests on 61 crystals, our DFT code and VASP agreed within 0.05 eV on a centre and 1 point on a share nine times in ten, but another choice of orbitals often changes a share by 10 to 60% of itself, and typically moves a centre by 0.1 eV, or by 0.3 for an early metal's d and 0.7 for a metal's p."}, "notes": ["Our DFT code projects the states on free atoms' orbitals, made orthogonal by Löwdin's method, and our own script averages over energy, so counts and shares are approximate.", "A shell's centre is the mean energy of the middle 80% of its filled states, over all its element's atoms, and its marks are the means around their 10% and 90% points. Its count includes its share of the bonds, so a formally empty shell has one too.", "Energies are from the Fermi level, and states are counted down to −12 eV, or −17 for Al 3p. A shell may have gaps between its marks, so its centre is a mean and needn't be a level. Weight in a distant band can pull a mark far out, and the centre too.", "Densities of states are of both spins, and are converged to about 5%, except beside narrow peaks and in dips. Those at the Fermi level are averaged over about 0.1 eV, so beside a steep edge they take in its tail."], "caution": "Some of these results are doubtful; see the notes after them.", "structure": {"cell": {"a": 9.855, "c": 11.961}, "sites": [["Ag", "9b", 0.008, 0.8345, 0], ["Ag", "9b", 0.0539, 0.1922, 0.6162], ["Ag", "9b", 0.0938, 0.3468, 0.8328], ["Ag", "9b", 0.1266, 0.7481, 0.439], ["Ag", "9b", 0.1904, 0.0601, 0.3846], ["Al", "3a", 0, 0, 0.1847], ["Al", "3a", 0, 0, 0.8157], ["Al", "9b", 0.0323, 0.5783, 0.8963]], "relaxed_in": "r²SCAN", "starting_structure": "a calculated one from the Materials Project"}, "values": {"filled_shells": {"Ag 4d": {"electrons_per_atom": 9.8, "centre_eV": -5.32, "lower_mark_eV": -6.6, "upper_mark_eV": -4.0}, "Al 3p": {"electrons_per_atom": 2.8, "centre_eV": -3.67, "lower_mark_eV": -7.2, "upper_mark_eV": -0.8}}, "states_at_the_fermi_level_per_eV_per_atom": 0.16, "mean_states_per_eV_per_atom_in_ranges_from_the_fermi_level": {"−1.5 to 0 eV": 0.25, "−0.3 to 0 eV": 0.16, "0 to 0.3 eV": 0.25, "0 to 1.5 eV": 0.23}, "shares_at_the_fermi_level_percent": {"Al 3p": 35, "Ag 4d": 12, "the rest": 53}, "states_at_the_fermi_level_per_eV_per_atom_of_its_element": {"Ag 4d": 0.026, "Al 3p": 0.22}}, "ground_state": {"method": "r²SCAN", "program": "our DFT code", "energy_above_hull_meV_per_atom": 0, "magnetic_order": "none"}, "notes_on_the_results": {"notes": ["Within 1.5 eV of the Fermi level the density of states, per eV and atom and averaged over about 0.1 eV, is highest (0.36) at −1.30 eV. Within 1.5 eV of the Fermi level it is lowest (0.15) at −0.10 eV.", "The rest of the states lies in shells that aren't named, such as most elements' outer s, or in no orbital, as between the atoms. At the Fermi level it is so large that the named shells are a poor description. Most metals' empty p shells aren't projected on, so their neighbours' counts and shares take in part of that weight."]}, "run_times": {"this_property": ["Our DFT code, r²SCAN single point with density of states (20 atoms, 5×5×5 k-mesh, 10×10×10 k-mesh for the density of states): 82 s on 16 vCPUs (AMD EPYC)."]}}